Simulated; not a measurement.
{"formula": "KNaIn2Br4", "space_group": "P2/m", "property": "spin–orbit splittings at the band edges", "method": {"name": "r²SCAN with spin–orbit coupling", "program": "dft", "known_error": "In our tests on 11 semiconductors with no atom heavier than tellurium, r²SCAN's split-off energies were typically 5% under the measured ones (in Carrier and Wei, arXiv:cond-mat/0403409), while its gaps are usually too narrow, and its spin splittings have had only one test against measurement (Sakano et al., arXiv:1205.3005)."}, "notes": ["The bands, and so the gap, were made self-consistent with spin–orbit coupling, with no atom moved.", "The crystal has an inversion, which with time reversal keeps every level twofold, so no band's spins are split.", "Coordinates of k are in the reciprocal axes of the conventional cell.", "The remaining notes are on the crystal's structure and ground state.", "The gap of a halide in r²SCAN+rVV10 is typically 25 to 35% too narrow, by our tests."], "structure": {"cell": {"a": 7.746, "b": 4.46, "c": 8.05, "beta": 108.58}, "sites": [["K", "1a", 0, 0, 0], ["Na", "1e", 0.5, 0.5, 0], ["In", "1f", 0, 0.5, 0.5], ["In", "1g", 0.5, 0, 0.5], ["Br", "2m", 0.2701, 0, 0.7739], ["Br", "2n", 0.2586, 0.5, 0.2333]], "relaxed_in": "r²SCAN+rVV10", "starting_structure": "a calculated one from the Alexandria database"}, "values": {"r²SCAN_gap_without_the_coupling_eV": 2.54, "r²SCAN_gap_with_the_coupling_eV": 2.51, "valence_top_at": "zone-boundary point k = (0, 0, 0.5)", "conduction_bottom_at": "zone-boundary point k = (0.5, 0.5, −0.5)", "valence_spin_splitting_meV": 0, "valence_spin_splitting_coefficient_α_eV_Å": 0, "conduction_spin_splitting_meV": 0, "conduction_spin_splitting_coefficient_α_eV_Å": 0}, "ground_state": {"method": "r²SCAN+rVV10", "program": "dft", "energy_above_hull_meV_per_atom": 60, "magnetic_order": "none"}, "notes_on_the_results": {"notes": ["Without the coupling, neither edge is a threefold level that lies clear of the other bands, so no split-off energy is given."]}, "run_times": {"this_property": ["r²SCAN single point, 2 runs (8 atoms): 5 s (36 k-points) and 9 s (144 k-points) on 4 vCPUs (Intel Xeon).", "r²SCAN single point with band energies, 2 runs (8 atoms, 36 k-points): 12 s (bands at 33 k-points) and 18 s (bands at 97 k-points) on 4 vCPUs (Intel Xeon).", "r²SCAN+SOC single point with band energies (8 atoms, 36 k-points, with a search for the band edges over many further k-points): 10 s on 16 vCPUs (Intel Xeon).", "Together these used 5.6 vCPU-minutes."]}}